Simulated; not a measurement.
{"material": "amorphous SiO₂/largely crystalline HfO₂ with an oxide layer of 75% P and 25% Al", "family": "dipole layers between amorphous silica and largely crystalline hafnia", "design": {"dopant": "P", "codopant": "Al", "share": 25}, "added_cations_1e14_per_cm2": {"Al": 1.81, "P": 5.44}, "method": "Learned potentials made this structure. NEP89 quenched the two films, and PET-MAD relaxed them, and then, with every mass set to 25 u, melted the middle of the stack at 5000 K, held it at 3200 K for 4.5 ps, cooled it to 1400 K in 9 ps and then to 100 K, and relaxed it. r²SCAN at 500 eV (PAW, Γ point, dipole correction) then relaxed it for up to 12 steps, towards 0.12 eV/Å. Atoms tagged 0 stayed where the potentials put them, and those tagged 2 moved as one body. The undoped stacks' and crystalline oxides' values were calculated beforehand in the DFT code, with the same PAW files. A threshold shift is the vacuum step of a blank, which is the same stack with a layer of HfO₂, less this stack's. In trials with P alone, no chain of bonds joined the silica to the hafnia in 3 of 16 cells. The shift of such a cell is that of two separate faces with the oxide between them, and not of a bonded gate stack.", "check_against_measurements": "This method missed its check: for six elements, differences between mean shifts were 0.32 V off, where 0.25 was allowed and predicting no change gives 0.44. That supports a large change's direction, and not its size. The other quantities are unchecked. Measured with Al alone, in other stacks: +40 mV for each 10¹⁴/cm² (Suarez-Segovia et al., IEEE Electron Device Letters), and +0.12 V for 0.56 nm of its oxide (Zheng et al., IEEE Transactions on Electron Devices, 2022). No measured shift was compared for P.", "limits": "There is no silicon channel, gate metal or fixed charge, and the layer was put at the interface by hand. The potentials have no explicit long-range electrostatics. PET-MAD's energies favour large dipoles more than r²SCAN's do, so it probably exaggerates differences between layers. The slab's free faces can set its gap. The melt's height is fixed by an assumed volume for each oxide, which the added thickness mostly repeats.", "note": "This is one small glass. Its step scatters from glass to glass by 0.6 to 1.2 V, depending on the layer, so only the mean of many is a prediction. A state's shares are as the DFT code divides it among the atoms, and another division would give other shares.", "zero_of_the_shifts": "The blank only adds HfO₂ to HfO₂, which should shift nothing, yet its vacuum step lies 0.26 ± 0.05 V from that of the stack with no layer, for an unknown cause. So the zero of these shifts is unsure by about that much, and those from the blank were mostly more negative than the measured ones.", "threshold_shift_of_all_cells_V": {"mean": -0.291, "standard_error": 0.093, "cells": 126, "mean_from_the_stack_with_no_layer": -0.027}, "r2SCAN": {"vacuum_step_hafnia_less_silica_eV": -0.054, "slab_gap_eV": 2.98, "highest_filled_state_shares": {"Si": 0.0, "O": 0.94, "Hf": 0.06, "P": 0.0, "Al": 0.0}, "lowest_empty_state_shares": {"Si": 0.48, "O": 0.52, "Hf": 0.0, "P": 0.0, "Al": 0.0}, "threshold_shift_V": -1.364, "largest_force_left_eV_per_angstrom": 0.26, "dopants": {"Al": {"effective_coordination_number": 4.4, "oxygen_bond_angstrom": 1.795, "share_of_its_oxygens_on_Si": 0.0, "share_of_its_oxygens_on_Hf": 0.67}, "P": {"effective_coordination_number": 3.95, "oxygen_bond_angstrom": 1.536, "share_of_its_oxygens_on_Si": 0.29, "share_of_its_oxygens_on_Hf": 0.54}}, "Si_O_Si_bridges": 44, "oxygens_on_one_Si": 8, "O_O_bonds": 0}, "structure_from_the_learned_potentials": {"cell_angstrom": [10.5, 10.5, 30.0], "elements": "Si O O Si Si Si Si O O Si Si O Si O O O O O O Si O O Si O O O O Si O Si O Si O O O O O O Si O O O Si O Si O Si Si O Si O Si Si O O Si O O O O O O O Si O Si O O O O O O O O O Hf Hf Hf O O O Hf O Hf O Hf O Hf Hf Hf O O O Hf O O Hf Hf O O Hf Hf O O O Hf O O Hf O O Hf O O O O O Hf Hf O O Hf O O Hf O O Hf Hf O O O O O O O O O O O Hf O O O O O O O O O O O O P O P O P P O P O Al O O Al O O O P", "tags": "00011000001101010111011001100101111101110100111110001101111001001010101012121222221222212211211211212121112211121121212211221222211121121121112211111111111111111111111111", "positions_angstrom": [[0.76, 0.581, 5.998], [4.452, 4.374, 8.164], [8.65, 3.185, 6.887], [4.364, 2.546, 10.996], [9.688, 4.861, 10.629], [4.683, 7.5, 6.697], [5.706, 1.906, 6.09], [0.191, 9.733, 6.704], [2.17, 0.05, 5.345], [8.631, 1.666, 6.298], [6.076, 6.838, 10.628], [4.476, 6.972, 10.368], [9.533, 9.768, 7.847], [8.322, 4.404, 11.374], [4.379, 6.017, 6.084], [0.488, 4.306, 11.536], [1.183, 1.844, 6.923], [1.571, 0.285, 11.393], [5.497, 3.489, 18.98], [7.924, 1.291, 12.0], [5.341, 3.475, 5.826], [5.712, 10.09, 9.386], [6.749, 4.046, 11.983], [3.704, 10.429, 7.6], [3.813, 7.754, 8.053], [4.195, 9.806, 11.435], [1.359, 6.629, 12.377], [9.352, 4.511, 7.491], [2.787, 3.875, 6.187], [1.355, 5.042, 12.72], [4.206, 8.718, 5.707], [8.612, 4.57, 17.185], [10.231, 10.085, 9.341], [5.183, 4.9, 16.941], [1.113, 2.857, 15.66], [6.735, 0.287, 11.73], [7.197, 1.58, 5.547], [6.426, 8.295, 11.299], [3.19, 4.367, 9.195], [6.247, 5.592, 11.609], [8.646, 0.603, 7.54], [3.624, 3.933, 10.668], [1.56, 3.396, 7.134], [2.054, 3.38, 8.68], [3.184, 7.213, 9.438], [2.901, 4.583, 12.962], [0.7, 7.441, 11.13], [3.044, 0.215, 12.157], [1.934, 7.992, 10.164], [7.62, 7.162, 7.846], [9.89, 1.242, 5.305], [4.726, 0.668, 8.63], [5.739, 9.706, 10.964], [3.684, 1.727, 12.24], [8.622, 8.436, 7.843], [0.078, 10.252, 10.925], [7.031, 6.744, 9.312], [4.024, 1.552, 9.758], [5.949, 2.94, 11.012], [9.582, 4.357, 9.087], [0.354, 4.46, 6.855], [10.431, 8.794, 11.612], [4.675, 0.869, 5.37], [4.265, 4.461, 6.539], [9.378, 0.787, 11.569], [3.661, 10.243, 5.975], [2.464, 5.794, 9.194], [8.454, 5.859, 7.262], [10.048, 6.469, 10.506], [5.608, 1.663, 7.707], [7.613, 2.603, 12.797], [6.298, 7.531, 6.959], [2.652, 5.156, 20.311], [6.664, 1.606, 24.693], [10.181, 8.608, 21.003], [5.226, 1.604, 23.167], [6.597, 3.406, 20.728], [10.482, 5.1, 23.163], [6.338, 10.353, 22.88], [9.109, 5.098, 24.631], [3.812, 6.86, 22.688], [10.476, 1.604, 23.164], [9.645, 4.437, 18.393], [5.224, 8.606, 23.173], [3.81, 10.358, 22.685], [7.811, 10.353, 24.265], [9.07, 3.344, 22.68], [0.862, 8.56, 19.24], [7.814, 6.852, 24.266], [7.815, 3.349, 24.263], [0.101, 6.655, 19.241], [1.683, 10.282, 19.804], [3.853, 8.61, 24.645], [4.351, 6.767, 16.67], [5.187, 1.996, 21.079], [9.064, 6.854, 22.681], [3.514, 10.083, 20.54], [8.734, 10.423, 20.573], [1.412, 8.605, 24.692], [5.195, 7.219, 18.552], [2.561, 6.854, 24.27], [9.565, 3.388, 20.285], [6.347, 3.352, 22.872], [1.001, 3.289, 19.672], [10.361, 1.452, 20.952], [3.988, 6.712, 20.157], [1.098, 3.352, 22.872], [6.67, 5.1, 24.693], [3.632, 3.358, 20.311], [7.136, 0.125, 19.564], [3.63, 3.341, 14.939], [2.563, 3.352, 24.266], [2.618, 8.128, 20.241], [0.76, 8.484, 17.323], [1.09, 6.854, 22.879], [2.788, 1.639, 20.679], [1.088, 10.355, 22.879], [6.211, 8.954, 19.263], [2.559, 10.355, 24.269], [9.105, 8.604, 24.636], [2.926, 6.341, 18.074], [2.95, 2.278, 16.541], [3.854, 1.605, 24.642], [3.82, 3.351, 22.684], [1.344, 5.088, 18.669], [6.339, 6.855, 22.882], [1.418, 5.102, 24.692], [10.475, 8.605, 23.165], [5.23, 5.102, 23.169], [5.034, 8.509, 21.003], [10.3, 5.079, 21.151], [4.554, 10.1, 18.945], [9.061, 10.355, 22.678], [7.914, 4.914, 20.346], [5.101, 4.964, 21.041], [6.665, 8.603, 24.695], [7.762, 8.265, 20.462], [8.009, 2.09, 20.718], [1.412, 1.608, 24.694], [8.825, 8.057, 15.64], [9.044, 6.706, 20.609], [0.545, 4.79, 14.122], [3.858, 5.103, 24.637], [9.104, 1.599, 24.638], [3.024, 10.017, 13.623], [9.74, 0.217, 16.424], [1.08, 9.268, 14.841], [2.81, 0.345, 15.927], [9.162, 1.939, 18.299], [3.391, 8.422, 15.623], [5.089, 2.362, 16.814], [6.304, 7.368, 15.906], [1.023, 1.275, 17.922], [7.675, 7.55, 16.546], [9.844, 10.145, 18.845], [0.458, 4.217, 15.568], [5.415, 4.043, 13.309], [10.032, 0.834, 17.786], [4.094, 4.47, 14.023], [8.142, 6.12, 17.062], [2.563, 9.585, 15.08], [2.955, 3.337, 18.215], [1.27, 1.5, 19.793], [7.275, 3.617, 17.248], [7.579, 8.476, 17.735], [10.284, 9.043, 16.046], [4.132, 5.801, 14.748], [9.412, 4.123, 15.805], [1.076, 5.18, 16.554], [5.716, 3.583, 17.444]]}, "structure_after_r2SCAN": {"cell_angstrom": [10.5, 10.5, 30.0], "elements": "Si O O Si Si Si Si O O Si Si O Si O O O O O O Si O O Si O O O O Si O Si O Si O O O O O O Si O O O Si O Si O Si Si O Si O Si Si O O Si O O O O O O O Si O Si O O O O O O O O O Hf Hf Hf O O O Hf O Hf O Hf O Hf Hf Hf O O O Hf O O Hf Hf O O Hf Hf O O O Hf O O Hf O O Hf O O O O O Hf Hf O O Hf O O Hf O O Hf Hf O O O O O O O O O O O Hf O O O O O O O O O O O O P O P O P P O P O Al O O Al O O O P", "tags": "00011000001101010111011001100101111101110100111110001101111001001010101012121222221222212211211211212121112211121121212211221222211121121121112211111111111111111111111111", "positions_angstrom": [[0.76, 0.581, 5.998], [4.452, 4.374, 8.164], [8.65, 3.185, 6.887], [4.399, 2.562, 10.96], [9.693, 4.899, 10.619], [4.683, 7.5, 6.697], [5.706, 1.906, 6.09], [0.191, 9.733, 6.704], [2.17, 0.05, 5.345], [8.631, 1.666, 6.298], [6.068, 6.858, 10.618], [4.464, 6.986, 10.366], [9.533, 9.768, 7.847], [8.335, 4.447, 11.365], [4.379, 6.017, 6.084], [0.514, 4.367, 11.492], [1.183, 1.844, 6.923], [1.586, 0.317, 11.321], [5.651, 3.52, 18.642], [7.936, 1.302, 11.992], [5.341, 3.475, 5.826], [5.759, 10.111, 9.34], [6.753, 4.054, 11.944], [3.704, 10.429, 7.6], [3.813, 7.754, 8.053], [4.199, 9.835, 11.299], [1.366, 6.698, 12.321], [9.352, 4.511, 7.491], [2.787, 3.875, 6.187], [1.395, 5.114, 12.659], [4.206, 8.718, 5.707], [8.645, 4.469, 16.817], [10.233, 10.101, 9.318], [5.146, 4.915, 16.71], [1.241, 2.689, 15.083], [6.749, 0.304, 11.704], [7.197, 1.58, 5.547], [6.431, 8.314, 11.267], [3.188, 4.374, 9.19], [6.264, 5.609, 11.57], [8.646, 0.603, 7.54], [3.653, 3.944, 10.641], [1.56, 3.396, 7.134], [2.054, 3.38, 8.68], [3.176, 7.224, 9.435], [2.945, 4.672, 12.84], [0.686, 7.487, 11.084], [3.069, 0.237, 12.06], [1.914, 8.022, 10.102], [7.62, 7.162, 7.846], [9.89, 1.242, 5.305], [4.726, 0.668, 8.63], [5.765, 9.728, 10.924], [3.723, 1.738, 12.196], [8.622, 8.436, 7.843], [0.083, 10.289, 10.902], [7.019, 6.754, 9.297], [4.02, 1.57, 9.727], [5.98, 2.961, 10.924], [9.582, 4.357, 9.087], [0.354, 4.46, 6.855], [10.422, 8.832, 11.575], [4.675, 0.869, 5.37], [4.265, 4.461, 6.539], [9.387, 0.802, 11.551], [3.661, 10.243, 5.975], [2.464, 5.801, 9.182], [8.454, 5.859, 7.262], [10.037, 6.511, 10.459], [5.608, 1.663, 7.707], [7.618, 2.63, 12.747], [6.298, 7.531, 6.959], [2.75, 5.21, 20.021], [6.837, 1.74, 24.326], [10.335, 8.835, 20.622], [5.399, 1.739, 22.8], [6.7, 3.53, 20.366], [10.655, 5.234, 22.796], [6.512, 10.488, 22.513], [9.282, 5.233, 24.264], [3.986, 6.994, 22.321], [10.649, 1.738, 22.797], [9.456, 4.666, 18.172], [5.397, 8.74, 22.806], [3.984, 10.492, 22.318], [7.985, 10.487, 23.898], [9.244, 3.479, 22.313], [1.013, 8.812, 18.906], [7.987, 6.987, 23.898], [7.988, 3.484, 23.896], [0.11, 6.93, 18.883], [2.023, 10.531, 19.088], [4.026, 8.744, 24.278], [4.385, 6.822, 16.505], [5.297, 2.06, 20.721], [9.237, 6.989, 22.314], [3.669, 10.266, 20.179], [8.85, 10.549, 20.217], [1.585, 8.739, 24.325], [5.205, 7.285, 18.364], [2.735, 6.989, 23.903], [9.654, 3.506, 20.025], [6.52, 3.487, 22.505], [0.995, 3.439, 19.231], [10.511, 1.576, 20.543], [4.026, 6.831, 19.979], [1.271, 3.486, 22.505], [6.843, 5.235, 24.326], [3.732, 3.384, 20.085], [7.391, 0.118, 18.974], [3.647, 3.496, 14.85], [2.736, 3.487, 23.899], [2.701, 8.333, 19.998], [0.834, 8.595, 17.0], [1.264, 6.989, 22.512], [2.77, 1.749, 20.547], [1.262, 10.49, 22.512], [6.374, 8.97, 19.005], [2.732, 10.49, 23.902], [9.278, 8.739, 24.269], [2.888, 6.451, 17.822], [2.968, 2.217, 16.33], [4.028, 1.739, 24.274], [3.993, 3.485, 22.317], [1.282, 5.341, 18.552], [6.512, 6.99, 22.515], [1.591, 5.236, 24.325], [10.649, 8.74, 22.798], [5.404, 5.236, 22.802], [5.161, 8.647, 20.688], [10.49, 5.271, 20.709], [4.787, 10.183, 18.646], [9.234, 10.49, 22.311], [7.998, 5.066, 20.237], [5.218, 5.085, 20.692], [6.838, 8.738, 24.328], [7.861, 8.518, 20.384], [8.09, 2.175, 20.368], [1.585, 1.742, 24.327], [8.787, 8.228, 15.492], [9.074, 6.879, 20.235], [0.628, 4.916, 14.083], [4.031, 5.238, 24.27], [9.278, 1.734, 24.271], [3.103, 9.989, 13.482], [9.728, 0.326, 16.061], [1.086, 9.312, 14.565], [2.843, 0.292, 15.77], [9.152, 2.11, 17.873], [3.364, 8.384, 15.428], [5.126, 2.353, 16.484], [6.346, 7.552, 15.878], [1.003, 1.527, 17.445], [7.79, 7.432, 16.363], [10.005, 10.356, 18.489], [0.585, 4.01, 15.353], [5.442, 4.037, 13.204], [10.038, 1.014, 17.39], [4.137, 4.559, 13.902], [8.236, 5.936, 16.218], [2.564, 9.56, 14.903], [3.135, 2.869, 18.162], [1.451, 1.698, 19.334], [7.264, 3.607, 16.771], [7.897, 7.849, 17.839], [10.289, 9.145, 15.784], [4.259, 5.93, 14.52], [9.563, 3.836, 15.601], [1.249, 4.739, 16.503], [5.742, 3.578, 17.104]]}, "run_times": ["melt and quench of 2 cells with the learned potential PET-MAD, 64 runs (170 atoms): 2,314 to 6,516 s each on 4 vCPUs (AMD EPYC, Intel Xeon).", "r²SCAN relaxation, 128 runs (170 atoms): 113 to 1,440 s each on 16 vCPUs (AMD EPYC, Intel Xeon).", "HSE06 single point, 3 runs (170 atoms): 576 to 967 s each on 16 vCPUs (AMD EPYC, Intel Xeon)."]}